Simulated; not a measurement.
{"formula": "ScHfNiSi2", "space_group": "C2/m", "property": "optical response and colour of a metal", "method": {"name": "r²SCAN", "program": "dft", "known_error": "In our tests on 21 metals, its reflectance near 633 nm missed the measured one by 4 percentage points in the median, but by 19 to 28 in copper, TiN and AuAl₂, and in an earlier test by 38 in VN."}, "notes": ["The spectrum is that of independent particles, without local fields or spin–orbit coupling. The free electrons' damping isn't calculated, but taken as 0.1 eV. The transitions between bands are smeared by 0.1 eV, and their lifetimes, which would smooth peaks and dips, are left out.", "A reflectance is a flat surface's at normal incidence, and the colour is that of its mirror reflection in daylight. They and ε are means over polarisations. The film is free-standing and has that mean ε, and the sunlight is AM1.5G. The sphere is far smaller than the wavelength, and a value for a range is a mean over photon energy.", "The lowest plasmon is taken as the first energy at which ε₁ rises through zero with an ε₂ under 2, or under 5 if that zero is sharp. The strongest peak of energy loss can lie far higher. Over 8 eV ε₁ often grazes zero, so the plasmon can be many eV wide, and another zero could have counted. Its energy hasn't been tested against measurement."], "structure": {"cell": {"a": 9.643, "b": 3.922, "c": 9.372, "beta": 117.87}, "sites": [["Sc", "4i", -0.001, 0, 0.325], ["Hf", "4i", 0.1854, 0, 0.0995], ["Ni", "4i", 0.2786, 0, 0.645], ["Si", "4i", 0.3533, 0, 0.4338], ["Si", "4i", 0.4819, 0, 0.1204]], "relaxed_in": "r²SCAN", "starting_structure": "a guess, made by putting other elements into another crystal's structure, and relaxing or resizing it with learned potentials"}, "values": {"unscreened_plasma_energy_of_free_electrons_eV": 3.11, "least_unscreened_plasma_energy_over_polarisations_eV": 2.91, "polarisation_of_plasmon_and_onset": "in the direction in which the crystal conducts best", "lowest_plasmon_eV": 17.92, "interband_onset_eV": null, "reflectance_percent": {"450 nm": 42, "550 nm": 49, "633 nm": 49, "650 nm": 49}, "permittivity_at_633_nm": {"ε1": 5.9, "ε2": 19}, "interband_ε2": {"0.5 eV": 37, "0.75 eV": 35, "1 eV": 31, "1.25 eV": 24, "1.5 eV": 19, "2 eV": 19, "3 eV": 12, "5 eV": 9.9}, "colour_CIELAB": {"L*": 75, "a*": -1, "b*": 6, "C*": 6}, "sunlight_absorbed_by_an_opaque_piece_percent": 49, "daylight_through_a_10_nm_film_percent": 26, "width_of_hyperbolic_range_eV": 0.0, "absorption_of_a_small_sphere_in_water_um2_per_um3": {"400 to 700 nm": 15, "700 to 1350 nm": 5.9}, "mean_interband_ε2_from_800_to_2500_nm": 29}, "ground_state": {"method": "r²SCAN", "program": "dft", "energy_above_hull_meV_per_atom": 0, "magnetic_order": "none"}, "notes_on_the_results": {"notes": ["The free electrons' plasma energy is 3.11 eV (3.4 at 20° from a, 3.0 along b and 2.9 at 48° from c). The plasmon is given for light polarised in the direction in which the crystal conducts best. That polarisation's ε₁ first rises through zero at 1.27 eV, but with an ε₂ of 23 that is too damped to count as a plasmon. The lowest zero that is sharp, or has little loss, is the plasmon at 17.92 eV.", "For light polarised in the direction in which the crystal conducts best, the ε₂ of the transitions between bands is already over 1 at 0.3 eV, the lowest energy that is looked at, so no onset is given. A clear window, in which it stays under 1 just above the plasmon, is looked for only where the plasmon lies under 5 eV.", "The absorption of a small sphere of it in water has no strong, clear peak between 0.5 and 5 eV, but rises to 43 μm² per μm³ by 5 eV. The sphere's plasmon needs ε₁ near −3.5 and a small ε₂.", "From 0.45 eV to 1.62 eV, ε₁ is negative for one polarisation and positive for another, and that is the widest of several such stretches. But to count as hyperbolic it has to be larger in size than ε₂ in both, and no such range is 0.05 eV wide. Within that stretch it comes nearest at 1.38 eV, where ε is −7.6 + 19i at 12° from c and 7.3 + 19i along b."]}, "run_times": {"this_property": ["r²SCAN single point with independent-particle optics (10 atoms, 450 k-points, 142 bands, k·p interpolation between the k-points): 60 s on 16 vCPUs (AMD EPYC)."]}}